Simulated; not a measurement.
{"formula": "Ba2MgAg3", "space_group": "Fmmm", "property": "plasma frequency and Fermi velocity", "method": {"name": "r²SCAN", "program": "The DFT code and BoltzTraP2 26.3.1", "known_error": "In our tests on 28 metals, its plasma frequencies missed the measured ones by 13% in the median and were mostly too high, most of all in the magnets Fe and FeSn, at 1.7 and 2.6 times the measured."}, "notes": ["BoltzTraP2 interpolated the bands from 704 irreducible k-points. The sums over the Fermi surface are at 300 K, without spin–orbit coupling. The plasma frequency is Drude's, unscreened. All electrons are taken to have one mean free path λ, which isn't calculated. Correlations that make electrons heavier are left out."], "values": {"plasma_frequency_eV": 3.85, "rms_fermi_velocity_1e5_m_per_s": 5.16, "resistivity_times_mean_free_path_1e-16_ohm_m2": 19.0, "lowest_plasma_frequency_eV": 2.97, "highest_plasma_frequency_eV": 4.31, "resistivity_times_mean_free_path_along_best_axis_1e-16_ohm_m2": 15.7, "resistivity_times_mean_free_path_along_worst_axis_1e-16_ohm_m2": 27.3}, "structure": {"cell": {"a": 9.1, "b": 9.81, "c": 16.856}, "sites": [["Ba", "8f", 0.25, 0.25, 0.25], ["Ba", "8g", 0.2424, 0, 0], ["Mg", "8i", 0, 0, 0.3338], ["Ag", "8i", 0, 0, 0.1677], ["Ag", "16m", 0, 0.2469, 0.416]], "relaxed_in": "r²SCAN", "starting_structure": "a calculated one from the Alexandria database"}, "ground_state": {"method": "r²SCAN", "program": "dft", "energy_above_hull_meV_per_atom": 51, "magnetic_order": "none"}, "notes_on_the_results": {"notes": ["The plasma frequency is 4.31 eV along c, 4.12 along b and 2.97 along a, with a root mean square of 3.85. On their own k-mesh, these sums have 0.67 states per eV and atom at the Fermi level.", "The resistivity times λ is 15.7 × 10⁻¹⁶ Ω m² along c, 17.4 along b and 27.3 along a, with a harmonic mean of 19.0."]}, "run_times": {"this_property": ["r²SCAN single point with band energies, 7 runs (12 atoms, 128 k-points): from 13 s (bands at 45 k-points) to 59 s (bands at 320 k-points) on 16 vCPUs, summing to 3.4 min.", "BoltzTraP2, band interpolation and Boltzmann transport, 4 runs (12 atoms): from 5 s (5 bands, 45 irreducible k-points) to 8 s (6 bands, 704 irreducible k-points) on 4 vCPUs (AMD EPYC), summing to 24 s.", "Together these used 55 vCPU-minutes."]}}